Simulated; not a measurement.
{"formula": "PtAuSb", "space_group": "C2/m", "property": "Mössbauer parameters", "of": {"nucleus": "121Sb"}, "method": {"name": "r²SCAN", "program": "dft", "known_error": "In our tests its isomer shifts missed 16 measured ones by 0.5 mm/s on average, and its quadrupole couplings missed 83 measured ones of various elements, three of them Sb's, by 10% in the median."}, "notes": ["The parameters are for atoms at rest. Velocities are for the γ ray of 37.13 keV. The coupling is eQVzz, for the ground level's tabulated quadrupole moment Q of −543 mb (Stone, IAEA, INDC(NDS)-0833, 2021).", "The isomer shift is against InSb, from the density at the nucleus by a straight line that is fitted to the measured shifts of 16 sites. In our tests that line put InSb itself at +0.47 mm/s, and not at zero. How well it ranks similar crystals hasn't been tested.", "Spin–orbit coupling is left out, which can move the gradients at and beside Pt, Au and Sb. In our tests it moved some heavy elements' by next to nothing, and Bi's in Bi₂Se₃ by over half.", "Where the asymmetry is near 1, the signs and Vzz's axis say little."], "structure": {"cell": {"a": 11.326, "b": 3.86, "c": 5.809, "beta": 108.18}, "sites": [["Pt", "4i", 0.2412, 0, 0.3074], ["Au", "4i", 0.4432, 0, 0.734], ["Sb", "4i", 0.1333, 0, 0.828]], "relaxed_in": "r²SCAN", "starting_structure": "a calculated one from the Alexandria database"}, "values": {"sites": {"Sb": {"isomer_shift_mm_per_s": -1.13, "quadrupole_coupling_mm_per_s": 1.23, "Vzz_1e21_V_per_m2": -2.8, "asymmetry": 0.84, "Vzz_axis": "along a"}}}, "ground_state": {"method": "r²SCAN", "program": "dft", "energy_above_hull_meV_per_atom": 112, "magnetic_order": "none"}, "notes_on_the_results": {"notes": ["By Löwdin's projections, Sb's valence shell holds 1.77 s and 3.23 p electrons, of which the p orbital along the axis of Vzz holds 1.11 electrons, and the two across it 1.06 each on average. These counts move charge from anions to cations, so they compare only between sites with like neighbours, and to about 0.03 electron. In our tests an imbalance of under 0.2 electron followed the gradient poorly. In a few test crystals an s electron was worth about −19 mm/s of shift, and a p electron +1."]}, "run_times": {"this_property": ["r²SCAN single point with electric field gradients, 2 runs (6 atoms): 14 s (1,617 k-points) and 42 s (3,456 k-points) on 16 vCPUs.", "r²SCAN single point (6 atoms, 784 k-points): 40 s on 4 vCPUs (AMD EPYC).", "Together these used 18 vCPU-minutes."]}}